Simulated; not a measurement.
{"material": "amorphous SiO₂/largely crystalline HfO₂ with an oxide layer of 50% Al and 50% Eu", "family": "dipole layers between amorphous silica and largely crystalline hafnia", "design": {"dopant": "Eu", "codopant": "Al", "share": 50}, "added_cations_1e14_per_cm2": {"Al": 3.63, "Eu": 3.63}, "method": "Learned potentials made this structure. NEP89 quenched the two films, and PET-MAD relaxed them, and then, with every mass set to 25 u, melted the middle of the stack at 5000 K, held it at 3200 K for 4.5 ps, cooled it to 1400 K in 9 ps and then to 100 K, and relaxed it. r²SCAN in VASP at 420 eV (PAW, Γ point, dipole correction) then relaxed it for up to 12 steps, towards 0.12 eV/Å. Atoms tagged 0 stayed where the potentials put them, and those tagged 2 moved as one body. A threshold shift is the vacuum step of a blank, which is the same stack with a layer of HfO₂, less this stack's. The learned potential is poor for open 4f shells, so it melted Y in place of Eu, and only the DFT relaxation tells the two apart. There Eu is trivalent, with its 4f electrons held in the core, so their levels are left out of the gap. Our DFT code has no PAW file of Eu, Gd or Yb with 4f in the core, so VASP calculated these cells. The undoped ones are our DFT code's.", "check_against_measurements": "This method missed its check: for six elements, differences between mean shifts were 0.32 V off, where 0.25 was allowed and predicting no change gives 0.44. That supports a large change's direction, and not its size. The other quantities are unchecked. Measured with Al alone, in other stacks: +40 mV for each 10¹⁴/cm² (Suarez-Segovia et al., IEEE Electron Device Letters), and +0.12 V for 0.56 nm of its oxide (Zheng et al., IEEE Transactions on Electron Devices, 2022). No measured shift was compared for Eu.", "limits": "There is no silicon channel, gate metal or fixed charge, and the layer was put at the interface by hand. The potentials have no explicit long-range electrostatics. PET-MAD's energies favour large dipoles more than r²SCAN's do, so it probably exaggerates differences between layers. The slab's free faces can set its gap. The melt's height is fixed by an assumed volume for each oxide, which the added thickness mostly repeats.", "note": "This is one small glass. Its step scatters from glass to glass by 0.6 to 1.2 V, depending on the layer, so only the mean of many is a prediction. A state's shares are of its weight inside VASP's PAW spheres, and another division would give other shares.", "zero_of_the_shifts": "The blank only adds HfO₂ to HfO₂, which should shift nothing, yet its vacuum step lies 0.26 ± 0.05 V from that of the stack with no layer, for an unknown cause. So the zero of these shifts is unsure by about that much, and those from the blank were mostly more negative than the measured ones. This layer's mean shift is negative from the blank and positive from the stack with no layer, so the calculation doesn't show which way it moves a threshold.", "threshold_shift_of_all_cells_V": {"mean": -0.202, "standard_error": 0.072, "cells": 128, "mean_from_the_stack_with_no_layer": 0.062}, "r2SCAN": {"vacuum_step_hafnia_less_silica_eV": -1.773, "slab_gap_eV": 4.037, "highest_filled_state_shares": {"O": 0.92, "Si": 0.0, "Hf": 0.08, "Al": 0.0, "Eu": 0.01}, "lowest_empty_state_shares": {"O": 0.13, "Si": 0.0, "Hf": 0.86, "Al": 0.0, "Eu": 0.0}, "threshold_shift_V": 0.719, "largest_force_left_eV_per_angstrom": 0.109, "dopants": {"Al": {"effective_coordination_number": 4.06, "oxygen_bond_angstrom": 1.806, "share_of_its_oxygens_on_Si": 0.0, "share_of_its_oxygens_on_Hf": 0.85}, "Eu": {"effective_coordination_number": 4.59, "oxygen_bond_angstrom": 2.274, "share_of_its_oxygens_on_Si": 0.39, "share_of_its_oxygens_on_Hf": 0.61}}, "Si_O_Si_bridges": 44, "oxygens_on_one_Si": 8, "O_O_bonds": 0}, "structure_from_the_learned_potentials": {"cell_angstrom": [10.5, 10.5, 29.0], "elements": "O Si O O O Si Si Si Si O O Si O O Si O O Si O O O Si O O O O O Si Si Si O O O O O Si O Si O Si O O O Si Si O O O Si Si O O Si O Si O O O O O O Si O O Si O O O O O O Si Hf O O Hf O Hf O Hf O O Hf O Hf O O O O O Hf Hf Hf O O Hf O O O Hf O Hf O Hf O O O O Hf Hf Hf Hf O Hf O O O Hf O O O O O Hf O Hf O O O O Hf O O O O Hf O O O O O Hf O O O O Al Al Eu O O O O O O O O O Al Eu Eu Eu Al O", "tags": "00010110100001111010110111100011010001011100000110011110100001100101011122221121112222111111222122112222111122111222211221212211111221112122221111111111111111111111", "positions_angstrom": [[9.705, 2.914, 5.335], [5.353, 4.503, 6.746], [2.316, 9.972, 5.86], [6.367, 3.465, 10.553], [0.91, 6.389, 7.675], [10.166, 9.758, 13.813], [6.278, 9.406, 10.817], [0.956, 6.766, 6.076], [1.209, 5.741, 10.963], [6.154, 0.969, 7.941], [7.594, 1.298, 5.773], [10.492, 2.656, 8.485], [0.578, 3.699, 7.39], [6.406, 8.538, 9.449], [5.032, 2.646, 11.007], [1.412, 7.16, 10.162], [2.117, 10.298, 10.547], [9.18, 1.547, 6.111], [7.668, 10.238, 10.987], [6.654, 5.392, 6.366], [10.27, 5.172, 11.386], [2.258, 10.265, 12.183], [1.204, 1.643, 8.863], [1.09, 2.936, 11.895], [5.918, 0.99, 16.976], [4.44, 1.961, 9.645], [9.14, 3.129, 12.698], [7.882, 5.614, 7.372], [3.874, 9.891, 6.396], [2.011, 6.292, 8.861], [7.704, 2.22, 15.718], [6.571, 6.095, 10.175], [5.508, 2.968, 6.229], [2.174, 5.688, 12.235], [10.183, 0.298, 5.762], [0.75, 9.684, 6.325], [4.953, 0.424, 5.693], [7.446, 7.338, 9.553], [9.308, 1.839, 7.71], [3.422, 4.72, 12.529], [9.296, 9.007, 12.651], [3.974, 3.882, 11.308], [0.666, 5.363, 5.253], [6.073, 1.426, 6.375], [3.725, 6.947, 6.558], [9.153, 5.271, 6.527], [5.13, 4.514, 8.367], [1.896, 4.894, 9.693], [10.105, 3.533, 11.469], [10.303, 4.247, 6.068], [4.221, 5.457, 6.101], [9.85, 3.106, 9.924], [0.962, 0.064, 9.371], [10.12, 10.175, 10.226], [6.353, 4.636, 9.476], [3.804, 10.355, 7.96], [2.935, 3.608, 13.698], [2.442, 7.147, 5.622], [4.506, 8.368, 6.321], [0.769, 9.697, 7.958], [0.193, 8.203, 5.859], [9.021, 9.336, 11.073], [6.066, 8.521, 12.118], [7.91, 7.113, 8.022], [4.909, 0.551, 8.91], [0.796, 10.422, 12.856], [7.689, 4.542, 8.593], [5.046, 10.292, 10.337], [3.37, 6.848, 8.155], [3.16, 9.148, 12.887], [8.716, 7.854, 10.428], [1.816, 2.437, 13.245], [0.926, 6.617, 23.308], [0.918, 2.615, 21.74], [0.926, 5.14, 21.925], [4.424, 1.363, 23.321], [2.441, 1.43, 19.284], [0.867, 10.209, 19.443], [2.676, 5.467, 23.741], [0.953, 3.093, 19.473], [6.141, 1.273, 20.183], [8.913, 6.648, 19.348], [6.174, 4.027, 22.214], [6.176, 0.215, 23.747], [0.923, 1.36, 23.32], [7.922, 10.394, 21.926], [0.714, 5.104, 18.397], [4.992, 3.25, 15.492], [2.527, 9.247, 20.159], [1.471, 2.914, 17.416], [5.953, 6.756, 17.186], [4.337, 4.917, 19.352], [7.925, 6.616, 23.311], [4.421, 7.864, 21.733], [0.924, 10.395, 21.919], [9.381, 2.61, 14.632], [2.673, 2.657, 23.695], [7.92, 2.617, 21.735], [4.703, 2.916, 18.555], [6.275, 2.972, 17.094], [6.177, 7.906, 23.688], [7.924, 1.365, 23.319], [4.425, 10.391, 21.932], [2.674, 4.025, 22.219], [9.667, 3.992, 20.14], [7.105, 5.073, 17.455], [2.639, 4.03, 20.133], [7.305, 8.242, 17.356], [6.174, 9.278, 22.216], [9.674, 9.281, 22.205], [8.005, 1.394, 19.822], [3.947, 4.999, 15.385], [4.384, 10.387, 18.718], [4.425, 6.611, 23.316], [2.668, 7.909, 23.686], [9.667, 2.661, 23.697], [7.92, 7.866, 21.726], [0.949, 6.698, 19.591], [8.177, 10.398, 18.452], [9.676, 5.472, 23.739], [4.424, 5.14, 21.926], [6.202, 9.006, 20.124], [9.675, 7.912, 23.676], [4.3, 8.428, 19.482], [4.421, 2.613, 21.736], [2.673, 9.277, 22.211], [5.166, 6.671, 15.394], [4.435, 5.19, 17.368], [9.72, 9.218, 20.143], [7.83, 2.871, 18.53], [7.964, 8.484, 19.32], [9.676, 0.217, 23.736], [6.175, 5.465, 23.739], [9.227, 0.373, 14.598], [5.508, 6.736, 19.15], [7.99, 4.85, 19.317], [2.67, 0.215, 23.74], [2.936, 6.621, 19.564], [7.924, 5.144, 21.923], [0.927, 7.866, 21.722], [6.171, 2.658, 23.69], [9.673, 4.028, 22.22], [6.202, 4.445, 20.147], [0.864, 8.143, 18.324], [5.508, 9.793, 15.167], [5.38, 1.86, 12.367], [0.875, 4.472, 16.688], [4.48, 1.461, 19.612], [1.78, 8.764, 16.463], [2.854, 1.214, 12.857], [0.329, 8.818, 14.947], [9.948, 4.077, 15.788], [0.874, 2.166, 14.483], [4.172, 8.389, 17.323], [10.247, 1.407, 19.644], [3.284, 0.536, 16.21], [2.098, 5.422, 15.859], [4.386, 5.652, 13.396], [4.696, 10.154, 16.933], [7.685, 10.414, 16.264], [4.75, 1.334, 14.31], [4.828, 8.036, 13.651], [2.266, 1.352, 17.423], [1.068, 0.04, 17.477]]}, "structure_after_r2SCAN": {"cell_angstrom": [10.5, 10.5, 29.0], "elements": "O Si O O O Si Si Si Si O O Si O O Si O O Si O O O Si O O O O O Si Si Si O O O O O Si O Si O Si O O O Si Si O O O Si Si O O Si O Si O O O O O O Si O O Si O O O O O O Si Hf O O Hf O Hf O Hf O O Hf O Hf O O O O O Hf Hf Hf O O Hf O O O Hf O Hf O Hf O O O O Hf Hf Hf Hf O Hf O O O Hf O O O O O Hf O Hf O O O O Hf O O O O Hf O O O O O Hf O O O O Al Al Eu O O O O O O O O O Al Eu Eu Eu Al O", "tags": "00010110100001111010110111100011010001011100000110011110100001100101011122221121112222111111222122112222111122111222211221212211111221112122221111111111111111111111", "positions_angstrom": [[9.705, 2.914, 5.335], [5.353, 4.503, 6.746], [2.316, 9.972, 5.86], [6.336, 3.511, 10.558], [0.91, 6.389, 7.675], [10.156, 9.76, 13.713], [6.31, 9.461, 10.755], [0.956, 6.766, 6.076], [1.153, 5.776, 10.946], [6.154, 0.969, 7.941], [7.594, 1.298, 5.773], [10.492, 2.656, 8.485], [0.578, 3.699, 7.39], [6.394, 8.583, 9.387], [4.999, 2.666, 10.944], [1.396, 7.186, 10.143], [2.146, 10.285, 10.49], [9.18, 1.547, 6.111], [7.681, 10.323, 10.865], [6.654, 5.392, 6.366], [10.21, 5.21, 11.36], [2.277, 10.289, 12.119], [1.204, 1.643, 8.863], [1.051, 2.986, 11.858], [5.878, 0.988, 16.754], [4.421, 1.972, 9.589], [9.089, 3.136, 12.635], [7.882, 5.614, 7.372], [3.874, 9.891, 6.396], [2.011, 6.292, 8.861], [7.666, 2.23, 15.534], [6.555, 6.133, 10.154], [5.508, 2.968, 6.229], [2.123, 5.705, 12.216], [10.183, 0.298, 5.762], [0.75, 9.684, 6.325], [4.953, 0.424, 5.693], [7.426, 7.374, 9.528], [9.308, 1.839, 7.71], [3.37, 4.719, 12.451], [9.247, 9.06, 12.568], [3.902, 3.866, 11.237], [0.666, 5.363, 5.253], [6.073, 1.426, 6.375], [3.725, 6.947, 6.558], [9.153, 5.271, 6.527], [5.13, 4.514, 8.367], [1.859, 4.903, 9.697], [10.065, 3.568, 11.43], [10.303, 4.247, 6.068], [4.221, 5.457, 6.101], [9.827, 3.13, 9.895], [0.98, 0.068, 9.345], [10.138, 10.223, 10.202], [6.35, 4.664, 9.469], [3.804, 10.355, 7.96], [2.898, 3.628, 13.643], [2.442, 7.147, 5.622], [4.506, 8.368, 6.321], [0.769, 9.697, 7.958], [0.193, 8.203, 5.859], [9.011, 9.39, 10.993], [6.208, 8.558, 12.054], [7.91, 7.113, 8.022], [4.909, 0.551, 8.91], [0.813, 10.399, 12.787], [7.689, 4.542, 8.593], [5.035, 10.31, 10.342], [3.37, 6.848, 8.155], [3.184, 9.192, 12.843], [8.704, 7.905, 10.374], [1.794, 2.451, 13.183], [0.933, 6.621, 23.071], [0.924, 2.619, 21.503], [0.932, 5.144, 21.687], [4.431, 1.367, 23.083], [2.42, 1.404, 19.036], [0.873, 10.18, 19.222], [2.682, 5.47, 23.503], [0.962, 3.061, 19.247], [6.148, 1.268, 19.956], [8.905, 6.609, 19.162], [6.18, 4.03, 21.977], [6.182, 0.219, 23.51], [0.929, 1.364, 23.083], [7.928, 10.398, 21.689], [0.732, 5.075, 18.214], [4.984, 3.293, 15.384], [2.54, 9.25, 19.941], [1.486, 2.907, 17.184], [5.947, 6.734, 17.047], [4.343, 4.908, 19.179], [7.931, 6.62, 23.074], [4.427, 7.868, 21.496], [0.931, 10.399, 21.682], [9.366, 2.605, 14.531], [2.679, 2.661, 23.457], [7.926, 2.62, 21.497], [4.714, 2.927, 18.362], [6.301, 2.957, 16.924], [6.183, 7.91, 23.451], [7.93, 1.369, 23.081], [4.432, 10.395, 21.694], [2.681, 4.028, 21.981], [9.691, 3.982, 19.926], [7.058, 5.032, 17.298], [2.631, 4.016, 19.916], [7.338, 8.164, 17.211], [6.18, 9.282, 21.979], [9.68, 9.285, 21.967], [8.014, 1.36, 19.63], [3.934, 5.008, 15.268], [4.394, 10.359, 18.53], [4.431, 6.615, 23.078], [2.674, 7.913, 23.448], [9.673, 2.664, 23.459], [7.926, 7.87, 21.488], [0.971, 6.635, 19.437], [8.146, 10.362, 18.292], [9.682, 5.475, 23.501], [4.43, 5.144, 21.688], [6.21, 8.995, 19.916], [9.681, 7.915, 23.438], [4.314, 8.41, 19.299], [4.427, 2.616, 21.498], [2.679, 9.281, 21.973], [5.228, 6.585, 15.253], [4.364, 5.244, 17.23], [9.712, 9.227, 19.935], [7.852, 2.842, 18.346], [7.975, 8.441, 19.152], [9.682, 0.22, 23.499], [6.181, 5.469, 23.502], [9.262, 0.408, 14.486], [5.514, 6.715, 19.007], [7.998, 4.813, 19.118], [2.676, 0.218, 23.502], [2.941, 6.611, 19.4], [7.93, 5.147, 21.686], [0.933, 7.869, 21.485], [6.178, 2.661, 23.452], [9.679, 4.032, 21.982], [6.214, 4.421, 19.941], [0.847, 8.09, 18.191], [5.541, 9.697, 15.073], [5.377, 1.849, 12.267], [0.883, 4.49, 16.505], [4.489, 1.452, 19.376], [1.777, 8.585, 16.271], [2.836, 1.254, 12.75], [0.235, 8.749, 14.816], [9.93, 4.086, 15.652], [0.866, 2.137, 14.422], [4.231, 8.328, 17.161], [10.25, 1.387, 19.411], [3.279, 0.476, 16.028], [2.074, 5.524, 15.707], [4.385, 5.631, 13.272], [4.69, 10.106, 16.764], [7.678, 10.318, 16.085], [4.789, 1.32, 14.247], [4.865, 7.982, 13.52], [2.214, 1.307, 17.174], [1.05, -0.026, 17.264]]}, "run_times": ["melt and quench of 2 cells with the learned potential PET-MAD, 64 runs (164 atoms): 2,429 to 6,359 s each on 4 vCPUs (AMD EPYC, Intel Xeon).", "r²SCAN relaxation in VASP, 128 runs (164 atoms): 1,006 to 4,947 s each on 16 vCPUs (AMD EPYC, Intel Xeon).", "HSE06 single point in VASP, 4 runs (164 atoms): 1,212 to 1,855 s each on 16 vCPUs (AMD EPYC)."]}